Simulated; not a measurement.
{"formula": "K2Zn2Si8O19", "space_group": "C2", "property": "large polarons", "method": {"name": "r²SCAN, by Fröhlich's model and Feynman's solution of it, from the band masses, the Born charges and the vibrations at Γ", "program": "dft", "known_error": "In our tests on six simple semiconductors and halides, the electrons' coupling lay within 20% of the value that follows from measurements in five (listed by Devreese, arXiv:cond-mat/0004497) and was half of it in CuCl (whose measured phonon we took from memory), and holes, edges of d or f bands and compounds of Pb, Bi or Po weren't tested."}, "notes": ["Masses are in electron masses, at the polar phonons' energy from each band edge, and α is the Fröhlich coupling. The model leaves out short-range forces, which can trap a carrier whatever its α.", "Here k is in the reciprocal vectors of the cell that is given.", "The remaining notes are on the crystal's structure and ground state.", "The gap in r²SCAN is typically 20 to 30% too narrow, by our tests."], "caution": "Some of these results are doubtful; see the notes after them.", "structure": {"cell": {"a": 13.776, "b": 5.075, "c": 12.457, "beta": 107.15}, "sites": [["K", "4c", 0.123, 0, 0.1475], ["Zn", "4c", 0.1997, 0.037, 0.9115], ["Si", "4c", 0.0029, 0.6689, 0.6667], ["Si", "4c", 0.073, 0.5286, 0.9246], ["Si", "4c", 0.1255, 0.18, 0.4263], ["Si", "4c", 0.2051, 0.9453, 0.6601], ["O", "2a", 0, 0.6294, 0], ["O", "4c", 0.0138, 0.6412, 0.7988], ["O", "4c", 0.0345, 0.3933, 0.3963], ["O", "4c", 0.0822, 0.8937, 0.3789], ["O", "4c", 0.0824, 0.2159, 0.9288], ["O", "4c", 0.1075, 0.7524, 0.6447], ["O", "4c", 0.1771, 0.1647, 0.5601], ["O", "4c", 0.1821, 0.6781, 0.9661], ["O", "4c", 0.2061, 0.2558, 0.3603], ["O", "4c", 0.244, 0.072, 0.7816]], "relaxed_in": "r²SCAN", "starting_structure": "a calculated one from the Materials Project"}, "values": {"electron_frohlich_coupling": 2.77, "electron_polaron_binding_meV": 176, "electron_polaron_mass_m_e": 0.95, "hole_frohlich_coupling": 13.4, "hole_polaron_binding_meV": null, "hole_polaron_mass_m_e": null, "mean_longitudinal_polar_phonon_meV": 61}, "ground_state": {"method": "r²SCAN", "program": "dft", "energy_above_hull_meV_per_atom": 0, "magnetic_order": "none"}, "notes_on_the_results": {"notes": ["ε∞ is 2.48 and ε₀ is 5.74, and 1/ε∞ − 1/ε₀, as a mean over directions, is 0.229. The longitudinal polar modes that screen most lie between 16 and 150 meV. One mean stands for them only roughly.", "Electrons, at Γ: the conductivity mass is 0.54, and α uses ⟨√m⟩² = 0.54. Summed over the polar modes, α is 2.77, and with a mean phonon of 61 meV the length √(ħ/2mω) is 10.7 Å. The polaron is bound by 176 meV, and its mass is 0.95.", "Holes, at a point near k = (1, 0.33, 0): the conductivity mass is 9.5, and α uses ⟨√m⟩² = 13. Summed over the polar modes, α is 13.36, and with a mean phonon of 62 meV the length √(ħ/2mω) is 2.2 Å. The polaron is bound by 1350 meV, and its mass is 15000. With the band's anisotropy, the coupling is taken to add to the polaron's mass as α = 17.49 would in a round band. By direction and band, the masses run from about 4.8 to 41 or more, so one mass stands for them only roughly. The polaron's binding and mass count as no value, since so strongly coupled a carrier may well trap itself and hop, which a large polaron's model doesn't describe."]}, "run_times": {"this_property": ["r²SCAN DFPT Γ-point phonons, permittivity and Born charges with their ground state (31 atoms, 30 k-points, further k-points of its own for the field's response): 5.5 min on 16 vCPUs (Intel Xeon).", "r²SCAN single point with band energies, 2 runs (31 atoms, 30 k-points): 85 s (bands at 105 k-points) and 2.2 min (bands at 197 k-points) on 16 vCPUs (Intel Xeon).", "r²SCAN single point with band energies (31 atoms, 30 k-points, bands at 1 k-point): 15 s on 4 vCPUs (AMD EPYC).", "Together these used 2.5 vCPU-hours."]}}